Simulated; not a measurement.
{"formula": "Zn2FeTaO6", "space_group": "P2_1/m", "property": "band gap", "method": {"name": "HSE06, without phonons or spin–orbit coupling, but for the values that name the coupling", "program": "dft", "known_error": "In our tests on 44 magnetic insulators of 3d metals, HSE06 missed the measured gap, mostly an edge of absorption, by 0.7 eV on average, and was usually too wide."}, "notes": ["Whether the gap is direct is judged in the zone of the magnetic cell, which is twice as large as the crystal's primitive cell and folds its bands.", "Excitations within a partly filled d shell can absorb light far below this gap.", "That is with the moments along c, and is only an estimate, since a magnet's band edges may be other states in the two methods.", "The remaining notes are on the crystal's structure and ground state.", "r²SCAN+U can choose the wrong magnetic order, or give one to a crystal that really has none."], "structure": {"cell": {"a": 5.191, "b": 7.609, "c": 5.28, "beta": 90.75}, "sites": [["Zn", "2e", 0.0044, 0.25, 0.4523], ["Zn", "2e", 0.516, 0.25, 0.9819], ["Fe", "2a", 0, 0, 0], ["Ta", "2d", 0.5, 0, 0.5], ["O", "2e", 0.6239, 0.25, 0.5659], ["O", "2e", 0.8852, 0.25, 0.0786], ["O", "4f", 0.1793, 0.0656, 0.6719], ["O", "4f", 0.3337, 0.0646, 0.1788]], "relaxed_in": "r²SCAN+U (U = 2.5 eV on Fe)", "starting_structure": "a calculated one from the Alexandria database"}, "values": {"band_gap_eV": 3.75, "gap_type": "indirect, but nearly direct", "least_direct_gap_eV": 3.78, "band_gap_with_spin_orbit_eV": 3.74, "sizes_of_the_largest_moments_within_atomic_spheres_μB": {"Fe": 4.07}}, "ground_state": {"method": "r²SCAN+U", "program": "dft", "energy_above_hull_meV_per_atom": 85, "band_gap_eV": 2.72, "band_gap_with_spin_orbit_eV": 2.71, "magnetic_order": "antiferromagnetic"}, "notes_on_the_results": {"notes": ["The gap with spin–orbit coupling is HSE06's, less the 0.01 eV that the coupling takes from the gap in r²SCAN+U on this structure."]}, "run_times": {"this_property": ["HSE06 single point with band energies (40 atoms, 16 k-points, bands at 7 k-points, spin-polarised): 2.0 min on 16 vCPUs (AMD EPYC)."]}}